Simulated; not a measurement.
{"formula": "ScPdGe", "space_group": "P-6m2", "property": "optical response and colour of a metal", "method": {"name": "r²SCAN", "program": "dft", "known_error": "In our tests on 21 metals, its reflectance near 633 nm missed the measured one by 4 percentage points in the median, but by 19 to 28 in copper, TiN and AuAl₂, and in an earlier test by 38 in VN."}, "notes": ["The spectrum is that of independent particles, without local fields or spin–orbit coupling. The free electrons' damping isn't calculated, but taken as 0.1 eV. The transitions between bands are smeared by 0.1 eV, and their lifetimes, which would smooth peaks and dips, are left out.", "A reflectance is a flat surface's at normal incidence, and the colour is that of its mirror reflection in daylight. They and ε are means over polarisations. The film is free-standing and has that mean ε, and the sunlight is AM1.5G. The sphere is far smaller than the wavelength, and a value for a range is a mean over photon energy.", "The lowest plasmon is taken as the first energy at which ε₁ rises through zero with an ε₂ under 2, or under 5 if that zero is sharp. The strongest peak of energy loss can lie far higher. Over 8 eV ε₁ often grazes zero, so the plasmon can be many eV wide, and another zero could have counted. Its energy hasn't been tested against measurement."], "values": {"unscreened_plasma_energy_of_free_electrons_eV": 4.77, "least_unscreened_plasma_energy_over_polarisations_eV": 3.73, "polarisation_of_plasmon_and_onset": "along c", "lowest_plasmon_eV": 11.06, "interband_onset_eV": null, "reflectance_percent": {"450 nm": 46, "550 nm": 51, "633 nm": 62, "650 nm": 62}, "permittivity_at_633_nm": {"ε1": 0.38, "ε2": 25}, "interband_ε2": {"0.5 eV": 15, "0.75 eV": 6.2, "1 eV": 20, "1.25 eV": 20, "1.5 eV": 19, "2 eV": 24, "3 eV": 12, "5 eV": 12}, "colour_CIELAB": {"L*": 78, "a*": 7, "b*": 8, "C*": 11}, "sunlight_absorbed_by_an_opaque_piece_percent": 45, "daylight_through_a_10_nm_film_percent": 28, "width_of_hyperbolic_range_eV": 0.1, "absorption_of_a_small_sphere_in_water_um2_per_um3": {"400 to 700 nm": 17, "700 to 1350 nm": 3.4}, "mean_interband_ε2_from_800_to_2500_nm": 16}, "structure": {"cell": {"a": 4.315, "c": 3.213}, "sites": [["Sc", "1a", 0, 0, 0], ["Pd", "1d", "1/3", "2/3", 0.5], ["Ge", "1f", "2/3", "1/3", 0.5]], "relaxed_in": "r²SCAN", "starting_structure": "a calculated one from the Alexandria database"}, "ground_state": {"method": "r²SCAN", "program": "dft", "energy_above_hull_meV_per_atom": 48, "magnetic_order": "none"}, "notes_on_the_results": {"notes": ["The free electrons' plasma energy is 4.77 eV (3.7 across c and 6.4 along c). The plasmon is given for light polarised along c, where the crystal conducts best. That polarisation's ε₁ first rises through zero at 0.86 eV, but with an ε₂ of 29 that is too damped to count as a plasmon. The lowest zero that is sharp, or has little loss, is the plasmon at 11.06 eV.", "Up to 8 eV, the mean ε₂ of the transitions between bands has local peaks of 25 at 1.9 eV and 13 at 4.8 eV. For light polarised along c, the ε₂ of the transitions between bands is already over 1 at 0.3 eV, the lowest energy that is looked at, so no onset is given. A clear window, in which it stays under 1 just above the plasmon, is looked for only where the plasmon lies under 5 eV.", "At 633 nm, by axis, ε is 6.2 + 33i across c and −11 + 11i along c. Depending on the polarisation, it reflects 59% across c and 70% along c, a contrast of 11 points.", "Between 0.5 and 5 eV, a small sphere of it in water absorbs with its most prominent peak at 0.82 eV, where its cross-section for each volume is 9.0 μm² per μm³ and ε is −2.6 + 7.5i for the polarisation that absorbs most. By 5 eV that cross-section has risen further, to 50. The sphere's plasmon needs ε₁ near −3.5 and a small ε₂.", "From 1.54 eV to 1.64 eV the crystal is hyperbolic: ε₁ is negative for one polarisation and positive for another, and in both larger in size than ε₂. The loss matters least at 1.59 eV, where ε is 20 + 19i across c and −23 + 21i along c. Its lower end is set by the negative ε₁, and just beyond it ε is −25 + 25i along c. Its upper end is set by the positive ε₁, and just beyond it ε is 20 + 21i across c.", "The remaining notes are on the crystal's structure and ground state.", "The crystal lies 48 meV per atom above another structure of this formula, one from the Materials Project in space group P-62m."]}, "run_times": {"this_property": ["r²SCAN single point with independent-particle optics (3 atoms, 1,400 k-points, 50 bands, k·p interpolation between the k-points): 61 s on 4 vCPUs (Intel Xeon)."]}}